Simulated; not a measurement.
{"formula": "Ru5Si3", "space_group": "Pbam", "property": "dilute substitutional solute", "of": {"solute": "P"}, "method": {"name": "r²SCAN supercell, relaxed in a fixed cell and corrected for its strain", "program": "dft", "known_error": "In pure non-magnetic metals, plain r²SCAN missed 22 measured heats of solution by 0.13 eV on average and up to 0.5, 32 changes of volume by 0.6 Å³ and up to 3.8, with transition metals' the worst, and 18 bindings with a vacancy by 0.07 eV and up to 0.2, and all three heats at saturation were 0.3 to 0.7 eV too high; no compound was checked."}, "notes": ["One atom of P took the place of one of Si or Ru in a supercell of 64 atoms that repeats every 9.6 Å, and the atoms were relaxed in the fixed cell. Each of five unlike sites was calculated.", "An element's sites are numbered in the order in which the structure lists them."], "caution": "The crystal's structure or ground state is in some doubt; see the notes after the results.", "values": {"replaces": "Si", "site": ["Si", "2c", 0, 0.5, 0], "heat_of_solution_from_its_element_eV": -1.55, "chemical_potential_of_the_replaced_atom_for_that_heat_from_its_element_eV": -1.32, "heat_of_solution_at_saturation_eV": -0.16, "change_of_volume_Å3_per_solute_atom": -0.3}, "structure": {"cell": {"a": 5.234, "b": 9.784, "c": 4.018}, "sites": [["Ru", "2a", 0, 0, 0], ["Ru", "4g", 0.1579, 0.2731, 0], ["Ru", "4h", 0.1654, 0.6094, 0.5], ["Si", "2c", 0, 0.5, 0], ["Si", "4h", 0.1302, 0.8636, 0.5]], "relaxed_in": "r²SCAN", "starting_structure": "a calculated one from the Materials Project"}, "ground_state": {"method": "r²SCAN", "program": "dft", "energy_above_hull_meV_per_atom": 38, "magnetic_order": "none"}, "notes_on_the_results": {"notes": ["Its heat of solution on Si1 is −1.55 eV, counted from black P (space group Cmce; measured enthalpies usually start from red P or else from white P, which lies higher), so dissolving it gives off heat. By these energies the host lies above a mixture of other phases, and so can't grow in equilibrium. The conditions that those would set stand in for its growth, with a chemical potential, counted from the element at 0 K, of −1.32 eV for Si. The heat would be −1.09 eV on Si2, 0.03 eV on Ru2, 0.54 eV on Ru3 and 1.24 eV on Ru1. At saturation the heat on Si1 is −0.16 eV, with chemical potentials, counted from the elements at 0 K, of −1.39 eV for P and −1.32 eV for Si, in equilibrium with elemental Ru, solid RuSi from the Materials Project and solid Ru₃P₂ from Alexandria. That heat depends on how stable solid Ru₃P₂ really is, for which only a predicted structure was used. With little or no cost even then, it may dissolve far beyond the dilute limit, or form a compound that isn't listed. The host lies 38 meV per atom above its competing phases of other formulas, and is taken as level with them for the chemical potentials, which is a convention: setting them by the host and some of those phases could move a heat by many times that much.", "With the P on Si1, relaxing moves the nearest atoms: 8 Ru by 0.03 Å inwards on average. The P stays on the site, and as nearest neighbours has 8 Ru at 2.33 to 2.63 Å. By the cell's stress and the host's bulk modulus, each atom of P would shrink the crystal by 0.3 Å³, or 2% of a mean atom's volume. This state has no moments, and no run started with one on the solute.", "On Si2 the P would change the volume by +0.0 Å³, and has 10 Ru at 2.33 to 2.99 Å. On Ru2 it would change the volume by +2.5 Å³, ends 0.54 Å off the site, and has 6 Ru at 2.31 to 2.59 Å and 1 Si at 2.65 Å. On Ru3 it would change the volume by +3.4 Å³, and has 7 Ru at 2.37 to 3.28 Å and 6 Si at 2.51 to 3.18 Å. On Ru1 it would change the volume by +8.5 Å³, ends 0.95 Å off the site, and has 4 Ru at 2.22 to 2.31 Å and 2 Si at 2.52 Å.", "No site between the atoms was calculated. Each cell was relaxed again after the P had been pushed 0.3 Å off its place, so that no symmetry could hold it. That lowered the cell's energy by 0.12 eV for the lone P on Ru3 and 0.51 eV for the lone P on Ru1, and the results above are for those forms. A lower form may still have been missed. Zero-point motion and the entropy of vibrations are left out.", "The remaining notes are on the crystal's structure and ground state.", "Learned potentials relaxed some other structures of this formula and put them higher, and DFT didn't calculate them, so one may still be lower."]}, "run_times": {"this_property": ["Choice of a supercell: 2 s on 16 vCPUs (AMD EPYC).", "r²SCAN single point (16 atoms, 720 k-points): 15 s on 16 vCPUs (AMD EPYC).", "r²SCAN single point, 16 runs: from 11 s (16 atoms, 720 k-points) to 4.5 min (64 atoms, 180 k-points) on 16 vCPUs (AMD EPYC), summing to 29 min.", "r²SCAN relaxation in a fixed cell, 17 runs (64 atoms, 3×3×3 k-mesh): from 30 s (5 steps) to 2.2 min (9 steps) on 16 vCPUs (AMD EPYC), summing to 20 min.", "Together these used 13 vCPU-hours.", "Its runs, timed or not, include those on the perfect crystal, but not any shared ones behind its elements' energies and its competing phases."]}}